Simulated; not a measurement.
{"formula": "Sc4AuSiN", "space_group": "Cmcm", "property": "orbital make-up of the electronic states", "method": {"name": "r²SCAN, with Löwdin's projections of the states", "program": "our DFT code", "known_error": "In our tests on 61 crystals, our DFT code and VASP agreed within 0.05 eV on a centre and 1 point on a share nine times in ten, but another choice of orbitals often changes a share by 10 to 60% of itself, and typically moves a centre by 0.1 eV, or by 0.3 for an early metal's d and 0.7 for a metal's p."}, "notes": ["Our DFT code projects the states on free atoms' orbitals, made orthogonal by Löwdin's method, and our own script averages over energy, so counts and shares are approximate.", "A shell's centre is the mean energy of the middle 80% of its filled states, over all its element's atoms, and its marks are the means around their 10% and 90% points. Its count includes its share of the bonds, so a formally empty shell has one too.", "What a shell has below the lowest energy that is counted, as in the 2s bands of N, O and F, is left out, so its count can be short.", "Energies are from the Fermi level, and states are counted down to −12 eV. A shell may have gaps between its marks, so its centre is a mean and needn't be a level. Weight in a distant band can pull a mark far out, and the centre too.", "Densities of states are of both spins, and are converged to about 5%, except beside narrow peaks and in dips. Those at the Fermi level are averaged over about 0.1 eV, so beside a steep edge they take in its tail.", "The rest of the states lies in shells that aren't named, such as most elements' outer s, or in no orbital, as between the atoms. Most metals' empty p shells aren't projected on, so their neighbours' counts and shares take in part of that weight.", "The d shell of Sc is wide enough to take in part of the neighbours' states, so its weight in the filled states and at the Fermi level can be too high.", "These states are calculated without spin–orbit coupling, which would split Au 5d."], "values": {"filled_shells": {"Sc 3d": {"electrons_per_atom": 1.8, "centre_eV": -2.31, "lower_mark_eV": -5.5, "upper_mark_eV": -0.4}, "Au 5d": {"electrons_per_atom": 9.5, "centre_eV": -5.22, "lower_mark_eV": -5.6, "upper_mark_eV": -4.7}, "Si 3p": {"electrons_per_atom": 3.5, "centre_eV": -2.16, "lower_mark_eV": -3.9, "upper_mark_eV": -1.3}, "N 2p": {"electrons_per_atom": 4.2, "centre_eV": -4.18, "lower_mark_eV": -5.5, "upper_mark_eV": -2.9}}, "states_at_the_fermi_level_per_eV_per_atom": 0.43, "mean_states_per_eV_per_atom_in_ranges_from_the_fermi_level": {"−1.5 to 0 eV": 0.42, "−0.3 to 0 eV": 0.35, "0 to 0.3 eV": 0.61, "0 to 1.5 eV": 0.67}, "shares_at_the_fermi_level_percent": {"Sc 3d": 76, "Si 3p": 4, "Au 5d": 2, "N 2p": 1, "the rest": 17}, "states_at_the_fermi_level_per_eV_per_atom_of_its_element": {"Sc 3d": 0.57, "Au 5d": 0.061, "Si 3p": 0.13, "N 2p": 0.028}}, "structure": {"cell": {"a": 6.125, "b": 13.769, "c": 6.085}, "sites": [["Sc", "4c", 0, 0.0793, 0.25], ["Sc", "4c", 0, 0.4167, 0.25], ["Sc", "8d", 0.25, 0.25, 0], ["Au", "4c", 0, 0.8864, 0.25], ["Si", "4c", 0, 0.6172, 0.25], ["N", "4c", 0, 0.2513, 0.25]], "relaxed_in": "r²SCAN", "starting_structure": "a calculated one from the Alexandria database"}, "ground_state": {"method": "r²SCAN", "program": "our DFT code", "energy_above_hull_meV_per_atom": 97, "magnetic_order": "none"}, "notes_on_the_results": {"notes": ["Within 1.5 eV of the Fermi level the density of states, per eV and atom and averaged over about 0.1 eV, is highest (1.00) at −0.65 eV. It stays above half of that from −0.88 to −0.38 eV. Within 1.5 eV of the Fermi level it is lowest (0.038) at −1.10 eV."]}, "run_times": {"this_property": ["Our DFT code, r²SCAN single point with density of states (14 atoms, 294 k-points, 1,584-point k-mesh for the density of states): 72 s on 16 vCPUs (Intel Xeon)."]}}